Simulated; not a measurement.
{"formula": "BaAgSeF", "space_group": "P4/nmm", "property": "vacancy", "of": {"defect": "Ba vacancy", "charge": 0}, "method": {"name": "r²SCAN supercell, relaxed in a fixed cell", "program": "dft", "known_error": "In 25 pure metals the vacancy's energy was 0.3 eV from the measured one on average and up to 1.1 eV off, and five vacancies other than O's in compounds with a gap were 0.2 to 1.1 eV too low; no alloy or metallic compound was checked, and of magnetic compounds only two oxides, whose O vacancies were 0.3 and 0.9 eV too high."}, "notes": ["It is in a supercell of 64 atoms that repeats every 12.3 Å.", "In the compound the chemical potential of Ba is at most its element's, and wherever it is lower, the vacancy costs less by as much.", "Only the neutral defect was calculated, though in a crystal with a gap a charged one may cost less.", "The remaining notes are on the crystal's structure and ground state.", "r²SCAN puts Cu's and Ag's filled d levels too high, so such a compound's gap is typically 0.6 to 1.1 eV too narrow, and can close."], "caution": "Some of these results are doubtful; see the notes after them.", "values": {"formation_energy_with_its_atom_put_in_its_element_eV": 6.83, "the_same_with_no_atom_moved_eV": 7.83, "element_as": "bcc Ba (space group Im-3m)", "change_of_net_moment_muB": 0.0}, "structure": {"origin_choice": 2, "cell": {"a": 4.354, "c": 9.489}, "sites": [["Ag", "2a", 0.75, 0.25, 0], ["Ba", "2c", 0.25, 0.25, 0.3411], ["Se", "2c", 0.25, 0.25, 0.8185], ["F", "2b", 0.75, 0.25, 0.5]], "relaxed_in": "r²SCAN", "starting_structure": "a calculated one from the Materials Project"}, "ground_state": {"method": "r²SCAN", "program": "dft", "energy_above_hull_meV_per_atom": 0, "magnetic_order": "none"}, "notes_on_the_results": {"notes": ["Relaxing moves the nearest atoms: 4 F by 0.29 Å outwards.", "The crystal's gap in r²SCAN is 1.75 eV, and the vacancy leaves 2.0 holes in the valence band or near it. Electrons or holes crowd the band of so small a cell, and an estimate of that, 0.03 eV, has been taken off the energy.", "Many real oxides, nitrides and halides trap a hole on one or two anions beside a cation's vacancy, and a functional without exact exchange tends to spread it. So such a vacancy's empty levels may lie much deeper in the gap, and nothing here shows that it is a shallow acceptor.", "A learned potential (PET-OMat) gave DFT its first guess, and found no other low minimum by pushing the atoms around this vacancy. Three further starting structures for DFT had a new bond between two of the vacancy's anions. Those gave no clearly lower form."]}, "run_times": {"this_property": ["The learned potential PET-OMat, relaxations of a supercell with a vacancy (63 atoms, 1 defect position): 37 s on 16 vCPUs (AMD EPYC).", "r²SCAN relaxation in a fixed cell, 5 runs (9 k-points): from 32 s (64 atoms, 4 steps) to 1.9 min (63 atoms, 10 steps) on 16 vCPUs (AMD EPYC), summing to 5.2 min.", "r²SCAN single point, 9 runs (63 atoms): from 35 s (16 k-points) to 75 s (9 k-points, spin-polarised) on 16 vCPUs (AMD EPYC), summing to 7.7 min.", "r²SCAN single point, 3 runs: from 6 s (8 atoms, 72 k-points) to 61 s (63 atoms, 9 k-points) on 4 vCPUs (AMD EPYC), summing to 75 s.", "Together these used 3.7 vCPU-hours.", "Its runs, timed or not, include those on the perfect crystal, but not any shared ones behind its element's energy."]}}